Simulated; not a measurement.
{"formula": "Y12Co6Pd", "space_group": "Im-3", "property": "orbital make-up of the electronic states", "method": {"name": "r²SCAN, with Löwdin's projections of the states", "program": "our DFT code", "known_error": "In our tests on 61 crystals, our DFT code and VASP agreed within 0.05 eV on a centre and 1 point on a share nine times in ten, but another choice of orbitals often changes a share by 10 to 60% of itself, and typically moves a centre by 0.1 eV, or by 0.3 for an early metal's d and 0.7 for a metal's p."}, "notes": ["Our DFT code projects the states on free atoms' orbitals, made orthogonal by Löwdin's method, and our own script averages over energy, so counts and shares are approximate.", "A shell's centre is the mean energy of the middle 80% of its filled states, over all its element's atoms, and its marks are the means around their 10% and 90% points. Its count includes its share of the bonds, so a formally empty shell has one too.", "Energies are from the Fermi level, and states are counted down to −12 eV, or −17 for Y 4d. A shell may have gaps between its marks, so its centre is a mean and needn't be a level. Weight in a distant band can pull a mark far out, and the centre too.", "Densities of states are of both spins, and are converged to about 5%, except beside narrow peaks and in dips. Those at the Fermi level are averaged over about 0.1 eV, so beside a steep edge they take in its tail.", "The rest of the states lies in shells that aren't named, such as most elements' outer s, or in no orbital, as between the atoms. Most metals' empty p shells aren't projected on, so their neighbours' counts and shares take in part of that weight.", "The d shell of Y is wide enough to take in part of the neighbours' states, so its weight in the filled states and at the Fermi level can be too high.", "The remaining notes are on the crystal's structure and ground state.", "r²SCAN puts the magnetic metals Cr, Fe and Co too low in energy beside many of their compounds, so one that has been made can seem unstable, most of all where that element is among its competing phases.", "r²SCAN can give a metal moments that are too large, or that the real one lacks, and can choose the wrong order."], "caution": "The crystal's structure or ground state is in some doubt; see the notes after the results.", "values": {"filled_shells": {"Y 4d": {"electrons_per_atom": 2.1, "centre_eV": -1.55, "lower_mark_eV": -3.1, "upper_mark_eV": -0.3}, "Co 3d": {"electrons_per_atom": 8.0, "centre_eV": -1.79, "lower_mark_eV": -3.0, "upper_mark_eV": -0.7}, "Pd 4d": {"electrons_per_atom": 9.4, "centre_eV": -2.7, "lower_mark_eV": -3.0, "upper_mark_eV": -2.0}}, "states_at_the_fermi_level_per_eV_per_atom": 0.8, "mean_states_per_eV_per_atom_in_ranges_from_the_fermi_level": {"−1.5 to 0 eV": 1.21, "−0.3 to 0 eV": 0.71, "0 to 0.3 eV": 0.91, "0 to 1.5 eV": 1.04}, "shares_at_the_fermi_level_percent": {"Y 4d": 60, "Co 3d": 21, "the rest": 18}, "states_at_the_fermi_level_per_eV_per_atom_of_its_element": {"Y 4d": 0.76, "Co 3d": 0.54, "Pd 4d": 0.074}}, "structure": {"cell": {"a": 9.632}, "sites": [["Y", "24g", 0, 0.1927, 0.2999], ["Co", "12e", 0.1119, 0, 0.5], ["Pd", "2a", 0, 0, 0]], "relaxed_in": "r²SCAN", "starting_structure": "a calculated one from the Alexandria database"}, "ground_state": {"method": "r²SCAN", "program": "our DFT code", "energy_above_hull_meV_per_atom": 62, "magnetic_order": "ferrimagnetic", "kind_of_order_is_decided_in_this_method": false}, "notes_on_the_results": {"notes": ["Within 1.5 eV of the Fermi level the density of states, per eV and atom and averaged over about 0.1 eV, is highest (1.81) at −1.15 eV. Within 1.5 eV of the Fermi level it is lowest (0.63) at −0.10 eV.", "The remaining notes are on the crystal's structure and ground state.", "The magnetic order is undecided, since the lowest states are too close to rank with confidence."]}, "run_times": {"this_property": ["Our DFT code, r²SCAN single point with density of states, 2 runs (19 atoms, 5×5×5 k-mesh, 10×10×10 k-mesh for the density of states, spin-polarised): 60 to 87 s each on 16 vCPUs (AMD EPYC)."]}}